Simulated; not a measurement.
{"material": "amorphous Al₇₂B₂₈ oxynitride with 36% N", "family": "silicate glasses and oxynitrides", "design": {"base": "Al", "second": "B", "second_percent": 28, "third": null, "third_percent": 0, "fourth": null, "fourth_percent": 0, "nitrogen": 36}, "nominal_atomic_percent": {"Al": 31.7, "B": 12.33, "N": 20.15, "O": 35.82}, "method": "One cell of this glass, which learned potentials quenched from the melt and DFT then relaxed. One cell's values scatter about the glass's. Springs kept the hot anions from pairing. So fast a quench leaves more disorder than a real glass has, and the composition may really crystallise or unmix. VASP then calculated the cells in r²SCAN+rVV10 at one k-point, without spin. A cell counts as relaxed if no force is over 0.15 eV/Å. A learned potential proposes how the ions follow a strain or a field, and directions in which it slides are pinned. That can leave one cell's modulus a fifth too high. The moduli are Voigt's averages, an upper bound. Neighbours are counted within 1.32 times the cation's usual distance to its three nearest anions, and their means are over the cations. The mean bond length averages each kind of bond's median. The formation energy is from the elements' crystals and molecules, whose runs had their own cutoff and k-meshes, with no correction. The electrons' responses are plain r²SCAN's. The spectrum is of independent electrons on a finer mesh, with the empty bands raised by HSE06's shift. Tauc's line is fitted where α is 30,000 to 200,000 per cm, and no gap is given where it ends well below the cells' lowest transitions. The index is at 633 nm, from ε∞ in a finite field, with that spectrum's dispersion.", "check_against_measurements": {"summary": "Against measurements on dense films and bulk glasses of oxides and oxynitrides, this method's mean error, and its root-mean-square error in a change, were: density 1% low and 5% (45 cases); Young's modulus 18% low and 21% (29 cases); index 1% high and 3% (34 cases); dielectric constant κ 3% low and 37% (76 cases); Tauc gap 13% low and 23% (31 cases, and 1 with no value). Over amorphous materials of all sorts, they were 1% high and 2% for 50 bond lengths, and 1% high and 13% for 53 coordination numbers. No formation energy or thermal conductivity was compared.", "properties": {"density": {"bar": "met", "least_change_taken_as_resolved": "12%"}, "Young's modulus": {"bar": "missed, with an error in a change of 21% (23% among films), against a bar of 11% and 64% for predicting no change", "least_change_taken_as_resolved": "26%"}, "refractive index": {"bar": "missed, with an error in a change of 4.1% among films, against a bar of 3.5% and 19% for predicting no change", "least_change_taken_as_resolved": "7%"}, "dielectric constant κ": {"bar": "missed, with an error in a change of 37% (45% among films), against a bar of 15% and 90% for predicting no change", "least_change_taken_as_resolved": "57%"}, "Tauc gap": {"bar": "missed, with an error in a change of 23%, against a bar of 9% and 39% for predicting no change", "least_change_taken_as_resolved": "26%"}, "mean bond length": {"bar": "missed, with an error in a change of 2.7% among films, against a bar of 2% and 22% for predicting no change", "least_change_taken_as_resolved": "4%"}, "mean coordination number": {"bar": "missed, with an error in a change of 13% (15% among films), against a bar of 10% and 69% for predicting no change", "least_change_taken_as_resolved": "17%"}}}, "caution": "Some of these results are doubtful; see the notes after them.", "atoms_in_the_cell": {"Al": 32, "B": 12, "N": 20, "O": 36}, "density_g_per_cm3": 2.946, "youngs_modulus_gpa": 171.806, "mean_coordination": 3.977, "mean_bond_length_angstrom": 1.75, "formation_energy_ev_per_atom": -2.346, "static_dielectric_constant": 8.493, "refractive_index": 1.802, "tauc_gap_ev": 5.372, "bulk_modulus_gpa": 132.777, "shear_modulus_gpa": 66.885, "electronic_dielectric_constant": 3.18, "hse06_gap_between_levels_at_gamma_ev": 4.566, "failures": [], "structure_from_the_learned_potential": {"cubic_cell_side_angstrom": 10.137, "positions_angstrom": {"Al": [[8.057, 6.368, 4.782], [5.022, 5.434, 4.342], [0.203, 4.394, 3.021], [7.104, 4.056, 0.452], [2.579, 3.97, 8.839], [9.903, 4.664, 9.727], [2.356, 8.196, 7.999], [7.17, 9.38, 7.901], [8.765, 9.585, 5.274], [8.093, 7.049, 0.374], [7.594, 9.428, 1.961], [8.741, 7.229, 7.925], [3.339, 0.646, 9.489], [5.686, 2.866, 2.434], [0.35, 2.261, 5.352], [4.416, 9.658, 6.435], [8.415, 1.751, 0.168], [9.607, 1.102, 3.124], [5.601, 7.38, 8.472], [0.802, 7.556, 0.063], [3.932, 1.635, 4.908], [0.311, 2.365, 7.89], [2.567, 6.373, 3.785], [5.262, 2.326, 7.928], [2.297, 9.371, 3.486], [7.828, 1.877, 7.289], [6.552, 0.632, 4.465], [9.942, 7.452, 3.066], [0.142, 9.822, 7.741], [0.253, 5.093, 6.779], [5.514, 8.074, 3.55], [7.065, 4.875, 6.853]], "B": [[2.463, 4.094, 5.132], [3.287, 6.185, 9.981], [1.87, 0.123, 6.096], [6.641, 5.64, 2.446], [4.722, 9.545, 1.512], [1.258, 7.781, 5.698], [0.975, 0.783, 1.255], [1.821, 4.782, 1.435], [3.403, 5.824, 6.669], [6.201, 0.428, 9.885], [5.347, 5.218, 9.205], [4.455, 3.009, 0.056]], "N": [[8.786, 8.965, 7.094], [6.53, 1.017, 8.582], [1.264, 1.221, 6.864], [8.653, 5.777, 6.644], [7.971, 0.266, 3.406], [1.468, 7.792, 4.248], [3.302, 5.295, 5.262], [0.802, 4.039, 8.331], [4.65, 6.365, 9.696], [1.382, 8.953, 6.516], [9.591, 6.467, 9.494], [1.925, 5.008, 2.826], [5.517, 3.863, 9.639], [5.823, 4.579, 2.97], [3.69, 2.423, 9.036], [4.899, 0.061, 0.249], [2.649, 4.961, 0.286], [2.942, 0.088, 5.077], [7.328, 5.65, 1.208], [7.29, 7.905, 9.076]], "O": [[8.506, 3.509, 9.635], [9.787, 1.319, 1.249], [6.63, 3.194, 7.071], [1.121, 4.045, 5.562], [8.848, 7.979, 4.506], [5.368, 1.786, 3.832], [0.447, 4.239, 1.189], [9.236, 2.76, 6.572], [3.631, 9.394, 2.303], [0.999, 7.555, 1.759], [7.187, 2.591, 1.438], [9.972, 2.785, 3.666], [6.38, 5.67, 5.459], [1.123, 0.285, 2.559], [9.275, 1.234, 8.651], [10.082, 0.57, 4.804], [0.845, 8.902, 9.047], [7.407, 0.239, 0.481], [4.741, 1.357, 6.463], [5.667, 8.687, 7.261], [2.872, 2.923, 4.633], [1.841, 0.836, 0.269], [5.532, 9.322, 4.785], [3.425, 4.829, 7.588], [2.437, 7.206, 9.53], [4.236, 6.94, 3.622], [7.475, 0.712, 5.978], [3.407, 9.656, 8.073], [4.362, 2.586, 1.317], [6.797, 6.809, 3.349], [5.883, 8.919, 2.05], [3.595, 7.145, 7.021], [8.678, 8.106, 1.704], [1.044, 6.652, 6.487], [6.15, 5.644, 8.128], [9.33, 5.726, 3.59]]}}, "structure_relaxed_by_dft": {"cubic_cell_side_angstrom": 10.139, "positions_angstrom": {"Al": [[8.067, 6.372, 4.783], [5.032, 5.436, 4.339], [0.208, 4.388, 3.011], [7.096, 4.057, 0.458], [2.574, 3.971, 8.824], [9.898, 4.665, 9.735], [2.361, 8.2, 7.995], [7.18, 9.399, 7.903], [8.762, 9.588, 5.272], [8.101, 7.057, 0.378], [7.598, 9.432, 1.959], [8.746, 7.241, 7.927], [3.335, 0.645, 9.488], [5.679, 2.857, 2.439], [0.358, 2.266, 5.355], [4.42, 9.654, 6.433], [8.412, 1.75, 0.17], [9.609, 1.099, 3.137], [5.619, 7.396, 8.49], [0.803, 7.564, 0.06], [3.934, 1.629, 4.906], [0.294, 2.365, 7.885], [2.569, 6.374, 3.769], [5.254, 2.327, 7.924], [2.304, 9.366, 3.483], [7.822, 1.882, 7.292], [6.553, 0.63, 4.476], [9.951, 7.453, 3.072], [0.139, 9.828, 7.743], [0.252, 5.097, 6.781], [5.516, 8.074, 3.548], [7.064, 4.885, 6.864]], "B": [[2.466, 4.097, 5.135], [3.294, 6.191, 9.98], [1.868, 0.126, 6.1], [6.653, 5.635, 2.444], [4.721, 9.537, 1.505], [1.26, 7.781, 5.705], [0.973, 0.78, 1.26], [1.836, 4.774, 1.43], [3.405, 5.833, 6.659], [6.197, 0.426, 9.887], [5.354, 5.23, 9.219], [4.443, 3.021, 0.062]], "N": [[8.79, 8.968, 7.092], [6.521, 1.025, 8.586], [1.26, 1.225, 6.871], [8.658, 5.784, 6.645], [7.975, 0.259, 3.42], [1.472, 7.789, 4.252], [3.307, 5.294, 5.254], [0.791, 4.042, 8.333], [4.656, 6.38, 9.707], [1.381, 8.954, 6.519], [9.595, 6.469, 9.494], [1.947, 4.991, 2.818], [5.509, 3.872, 9.641], [5.832, 4.576, 2.963], [3.683, 2.427, 9.033], [4.896, 0.054, 0.246], [2.656, 4.96, 0.276], [2.943, 0.08, 5.08], [7.345, 5.651, 1.21], [7.303, 7.923, 9.085]], "O": [[8.501, 3.508, 9.643], [9.782, 1.312, 1.253], [6.623, 3.202, 7.078], [1.114, 4.053, 5.56], [8.867, 7.982, 4.513], [5.374, 1.783, 3.838], [0.448, 4.237, 1.185], [9.23, 2.76, 6.567], [3.63, 9.376, 2.3], [1.009, 7.549, 1.76], [7.176, 2.586, 1.435], [9.975, 2.785, 3.666], [6.382, 5.663, 5.462], [1.123, 0.285, 2.567], [9.259, 1.238, 8.647], [10.085, 0.576, 4.814], [0.835, 8.909, 9.056], [7.41, 0.24, 0.484], [4.744, 1.357, 6.46], [5.675, 8.702, 7.271], [2.865, 2.912, 4.655], [1.842, 0.837, 0.273], [5.534, 9.32, 4.785], [3.416, 4.837, 7.583], [2.435, 7.207, 9.523], [4.241, 6.934, 3.614], [7.477, 0.706, 5.988], [3.403, 9.668, 8.068], [4.352, 2.591, 1.326], [6.804, 6.812, 3.363], [5.89, 8.913, 2.045], [3.599, 7.159, 7.007], [8.689, 8.111, 1.711], [1.061, 6.643, 6.501], [6.161, 5.662, 8.14], [9.347, 5.725, 3.594]]}}, "notes_on_the_results": {"known_limit": "Over the 6 cells of amorphous Al₇₂B₂₈ oxynitride with 36% N, 6 of the 74 B atoms have only two neighbours. The learned potential's fast quench often leaves such atoms, so boron's coordination here, and the properties that depend on it, needn't be a real glass's."}, "run_times": ["melt and quench on the learned potential PET-MAD-S 1.6 (with VASP's single points, to correct its pressure), 6 runs (100 to 102 atoms): 5,581 to 6,605 s each on 4 vCPUs (AMD EPYC).", "r²SCAN+rVV10 relaxation in VASP, 6 runs (100 to 102 atoms): 200 to 619 s each on 16 vCPUs (AMD EPYC).", "r²SCAN response to a field in VASP, 4 runs (100 to 102 atoms): 495 to 832 s each on 16 vCPUs (AMD EPYC).", "r²SCAN+rVV10 force constants in VASP, 4 runs (100 to 102 atoms): 361 to 624 s each on 16 vCPUs (AMD EPYC).", "r²SCAN+rVV10 elastic constants in VASP, 6 runs (100 to 102 atoms): 476 to 807 s each on 16 vCPUs (AMD EPYC).", "HSE06 levels in VASP, 4 runs (100 to 102 atoms): 80 to 130 s each on 16 vCPUs (AMD EPYC).", "r²SCAN optical spectrum in VASP, 4 runs (100 to 102 atoms): 255 to 586 s each on 16 vCPUs (AMD EPYC)."]}